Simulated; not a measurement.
{"formula": "La3NpO7", "space_group": "P-1", "property": "relaxed structure and formation energy", "method": {"name": "r²SCAN", "program": "dft", "known_error": "On compounds of Pa to Cm in our tests, with or without rVV10, it missed over 50 measured formation enthalpies by 0.07 to 0.08 eV per atom and 147 volumes by 2.2% on average."}, "notes": ["A learned potential took the relaxation's first steps, and DFT finished it. No distortion of lower symmetry was looked for, except any that an order of spins or orbitals brings, so the crystal may be unstable against one.", "The values with spin–orbit coupling rest on a further run, with no atom moved and the spins started along c. All the others leave it out. With Pa to Cm we haven't tested the coupling's effect on the formation energy against measurement, and it can differ much between functionals and between programs.", "The hull is built from a list of measured and predicted phases of these elements, in the same method. Most of those were relaxed by a learned potential and then loosely by DFT, which in a few left the potential's cell as it was.", "In our tests the cohesive energies of Th to Cm missed by up to 1 eV per atom.", "A label such as La1 counts that element's sites, in the structure's order.", "The formation energy is relative to double hcp La, α-Np and O₂ molecules.", "Our list of phases has no other structure of this formula, so none was compared.", "A partly filled 5f shell has several states in r²SCAN, and a calculation can end in one that is up to 0.1 eV per atom above the lowest, with another gap and another ranking of the magnetic orders.", "The moments on neptunium are the spins alone, without the orbital moment, which opposes the spin and is usually as large or larger. The real moments on neptunium, and their order, may be quite different, or they may vanish.", "Neptunium has no stable isotope, so this crystal is radioactive.", "r²SCAN can choose the wrong magnetic order, or give one to a crystal that really has none."], "caution": "Some of these results are doubtful; see the notes after them.", "structure": {"cell": {"a": 6.821, "b": 6.837, "c": 8.097, "alpha": 89.67, "beta": 72.98, "gamma": 81.49}, "sites": [["La", "2i", 0.002, 0.5379, 0.2506], ["La", "2i", 0.4669, 0.2686, 0.378], ["La", "2i", 0.494, 0.2529, 0.8851], ["Np", "1a", 0, 0, 0], ["Np", "1b", 0, 0, 0.5], ["O", "2i", 0.0637, 0.2793, 0.0169], ["O", "2i", 0.0805, 0.2937, 0.453], ["O", "2i", 0.0941, 0.8787, 0.2245], ["O", "2i", 0.3095, 0.9294, 0.4675], ["O", "2i", 0.3454, 0.9362, 0.8837], ["O", "2i", 0.3627, 0.4479, 0.1513], ["O", "2i", 0.3618, 0.4362, 0.6675]], "relaxed_in": "r²SCAN", "before_relaxation": {"source": "a guess, made by putting other elements into another crystal's structure, and relaxing or resizing it with learned potentials", "space_group": "P-1", "cell": {"a": 6.82, "b": 6.829, "c": 8.09, "alpha": 89.64, "beta": 73, "gamma": 81.58}, "sites": [["La", "2i", 0.0013, 0.5376, 0.2509], ["La", "2i", 0.4666, 0.2705, 0.3777], ["La", "2i", 0.4887, 0.2551, 0.8879], ["Np", "1a", 0, 0, 0], ["Np", "1b", 0, 0, 0.5], ["O", "2i", 0.0674, 0.2801, 0.0138], ["O", "2i", 0.0825, 0.2951, 0.4547], ["O", "2i", 0.0899, 0.8833, 0.2269], ["O", "2i", 0.3059, 0.9284, 0.4702], ["O", "2i", 0.3453, 0.9324, 0.8866], ["O", "2i", 0.3615, 0.4501, 0.1516], ["O", "2i", 0.3625, 0.4366, 0.6675]]}}, "values": {"formation_energy_eV_per_atom": -3.69, "energy_above_hull_meV_per_atom": 0, "cohesive_energy_eV_per_atom": 6.97, "band_gap_eV": 1.1, "gap_is_direct": false, "least_direct_gap_eV": 1.12, "density_g_per_cm3": 7.13, "volume_Å3_per_atom": 16.22, "magnetic_order": "ferromagnetic", "kind_of_order_is_decided_in_this_method": false, "net_moment_μB_per_formula_unit": 2.0, "formation_energy_with_spin_orbit_eV_per_atom": -3.706, "band_gap_with_spin_orbit_eV": 1.02, "dimensions_of_bonding": 3, "is_polar": false, "nearest_neighbours_Å": {"Np–O": 2.03, "La–O": 2.34}, "neighbours": {"La1": "7 O at 2.34 to 2.61 Å", "La2": "7 O at 2.42 to 2.71 Å", "La3": "8 O at 2.38 to 2.97 Å [distorted LaO₈ cube]", "Np1 and Np2": "6 O at 2.03 to 2.26 Å [NpO₆ octahedron, uneven bonds, angles 79 to 101°]", "O1, O2 and O5": "1 Np at 2.03 to 2.24 Å and 3 La at 2.44 to 2.79 Å", "O3": "2 Np at 2.22 and 2.26 Å (130° apart) and 2 La at 2.49 and 2.70 Å", "O4": "1 Np at 2.03 Å and 3 La (1 at 2.49, 1 at 2.71 and 1 at 2.97 Å)", "O6": "4 La at 2.34 to 2.42 Å", "O7": "4 La at 2.35 to 2.48 Å"}, "shortest_distances_of_other_pairs_Å": {"La–Np": 3.75, "La–La": 3.77}, "lowest_mixture_of_other_formulas": [{"formula": "La6NpO12", "space_group": "R-3", "share_of_atoms": 0.864, "formation_energy_eV_per_atom": -3.68, "structure_is_by_analogy": true}, {"formula": "NpO2", "space_group": "Fm-3m", "share_of_atoms": 0.136, "formation_energy_eV_per_atom": -3.689, "structure_is_from": "the Materials Project"}], "energy_above_that_mixture_meV_per_atom": -9}, "notes_on_the_results": {"notes": ["Another state ties with parallel spins, which are shown by convention.", "Through its 7 O, La1 shares edges with 7 La and 2 Np, and corners with 1 La and 2 Np. Through its 7 O, La2 shares edges with 8 La and 1 Np, and corners with 1 La and 2 Np. Through its 8 O, La3 shares edges with 9 La and 3 Np. Through its 6 O, each Np shares edges with 6 La, and corners with 4 La and 2 Np (Np–O–Np 130°).", "The relaxed crystal is itself among the listed phases, one built by analogy with a form of Gd₃TaO₇.", "The magnetic order is undecided, since the lowest states are too close to rank with confidence.", "The gap depends on the order: in r²SCAN and on the same k-points, another state, with opposed spins and no net moment, has a gap that is 0.08 eV wider.", "The band gap is indirect, from the zone-boundary point k = (0, 0.5, 0) to the zone-boundary point k = (0.5, 0.5, 0). Both edges of the gap belong to the majority spin. The least direct gap within one spin lies at the zone-boundary point k = (0, 0.5, 0). r²SCAN puts the filled 5f levels of neptunium too high and the empty ones too low, so the real gap may be much wider than r²SCAN's, as it was by 1.5 to 2 eV in our tests of three dioxides. Here k is in the reciprocal axes of the conventional cell."]}, "run_times": {"relaxation_and_ground_state": ["The learned potential PET-OMat, first guess at the structure, which DFT may not use (22 atoms): 11 s on 4 vCPUs (AMD EPYC).", "r²SCAN single point, 31 runs (spin-polarised): from 16 s (22 atoms, 24 k-points, light settings) to 4.6 min (44 atoms, 72 k-points) on 16 vCPUs, summing to 34 min.", "r²SCAN single point, 4 runs (22 atoms, 18 k-points, light settings): from 19 s to 74 s (spin-polarised) on 4 vCPUs (Intel Xeon), summing to 3.9 min.", "r²SCAN relaxation (22 atoms, 72 k-points, spin-polarised, 9 steps): 8.9 min on 16 vCPUs (AMD EPYC).", "r²SCAN single point with band energies, 4 runs (22 atoms, spin-polarised): from 33 s (18 k-points, bands at 15 k-points) to 5.8 min (144 k-points, bands at 45 k-points) on 16 vCPUs, summing to 10 min.", "r²SCAN+SOC single point with band energies (22 atoms, 18 k-points, bands at 15 k-points): 3.8 min on 16 vCPUs (Intel Xeon).", "Together these used 16 vCPU-hours."]}}